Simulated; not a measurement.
{"guest": "Ta", "face": "Al₃Sc(111)", "about": "Ta in place of Al, from the face inwards. That bears on whether it gathers at the face of a growing film of Al3Sc, or is buried in it. The face was cut from the crystal with a = 4.09 Å, with Al and Sc outermost.", "method": "Plane-wave PAW DFT in VASP 6.6.1, with its usual datasets at 450 eV. rev-vdW-DF2 made the structures, from the proposals of the learned potential PET-MAD. RPBE, BEEF-vdW and r²SCAN+rVV10 are single points on those, with all lengths scaled to each one's own lattice. The face is an ideal one, in a small cell with no other defect, and energies are electronic unless they say otherwise. The slab is Al54Sc18, 12.0 Å thick with its lowest 24 atoms held, in a cell of 0.87 nm² by 25.3 Å. Its k-mesh is 2×2 shifted for structures and 4×4 shifted for energies, which are extrapolated from a Gaussian smearing of 0.2 eV, and have a dipole correction. The slab's runs have no spin, and each state was tested for a magnet from one start in rev-vdW-DF2. Against rev-vdW-DF2's, lengths are +1.1% in RPBE, +0.1% in BEEF-vdW, -0.3% in r²SCAN+rVV10. The guest is counted from solid Ta, and the atom that it replaces from solid Al, which needn't be in equilibrium with this compound.", "search": "One Al atom was replaced in each of 3 of its planes. At each site, PET-MAD relaxed 32 starts up to 1.5 Å off the site, and DFT the lowest one or two that stayed within 2.4 Å of it and left the other atoms on theirs. Any structure in which whole planes of the film had slid was set aside, even if lower, since these values are for the unfaulted film. The guest may be lower between the atoms, on top of the face, or where a neighbour has filled the site, none of which is sought here, and nor is any barrier.", "known_errors": ["Our check against measurements, mostly quoted ones, had only lone atoms in pure metals, with no halogen and only two on a lattice site. It added the interstitials' zero-point energies. For the deepest H's energy against the enthalpy of solution in the bulk, in 14 cases (H), rev-vdW-DF2 was off by a mean 0.11 eV (24% of their mean size), and by 21% in the changes between them, which met our mark. The first figure is 42% in RPBE, 52% in BEEF-vdW and 23% in r²SCAN+rVV10. For the face's state against the deepest, beside the enthalpy of segregation, in 15 cases (C, S, Si and H), rev-vdW-DF2 was off by a mean 0.29 eV (23% of their mean size), and by 56% in the changes between them, which missed our mark. The first figure is 25% in RPBE, 25% in BEEF-vdW and 30% in r²SCAN+rVV10. Those on a lattice site were off by 0.70 eV (50%) and 0.75 eV (79%), against measurements that we had marked beforehand as weak.", "In random samples, the differences between a case's states and tops moved by a mean 0.01 eV (1% of their mean size) and at most 0.10 eV, in 174 cases, with two more k-points each way in rev-vdW-DF2. Lone atoms' formation energies then moved by a mean 0.01 eV (1% of their mean size) and at most 0.14 eV, in 171 cases. The Bader charges' grid wasn't tested.", "Our DFT code, a second code with its own datasets, differed on the energies between states and tops by a mean 0.02 eV (1% of their mean size) and at most 0.14 eV, in 122 cases, and in r²SCAN+rVV10 by a mean 0.02 eV (1% of their mean size) and at most 0.15 eV, in 122 cases. It didn't repeat the formation energies.", "On lattice sites, a larger slab moved those differences in rev-vdW-DF2 by a mean 0.11 eV (13% of their mean size) and at most 0.53 eV, in 18 cases, and the formation energies by a mean 0.09 eV (5% of their mean size) and at most 0.59 eV, in 20 cases.", "Between the atoms, a larger slab moved those differences in rev-vdW-DF2 by a mean 0.08 eV (4% of their mean size) and at most 0.37 eV, in 9 cases, and the formation energies by a mean 0.05 eV (4% of their mean size) and at most 0.20 eV, in 9 cases.", "With three times the starts, on the same potential, 1 of 119 states and 1 of 15 tops were new or over 0.05 eV lower."], "sites": [{"site_under_the_outermost_atoms_Å": 0.0, "the_guest_lies": "in the site", "formation_energy_eV": {"rev-vdW-DF2": 1.97, "RPBE": 1.82, "BEEF-vdW": 1.88, "r²SCAN+rVV10": 1.97, "range": "0.15 eV, 8% of their mean size", "signs": "agree"}, "energy_over_that_at_4.9_Å_eV": {"rev-vdW-DF2": 0.57, "RPBE": 0.51, "BEEF-vdW": 0.49, "r²SCAN+rVV10": 0.51, "range": "0.08 eV, 15% of their mean size", "signs": "agree"}, "in_rev-vdW-DF2": {"move_off_the_site_Å": 0.18, "height_over_the_clean_face's_outermost_atoms_Å": -0.16, "nearest_neighbours_Å": {"Al": [2.85, 2.85, 2.85, 2.86, 2.87, 2.87], "Sc": [2.89, 2.89, 2.92]}, "bader_charge_e": -0.58, "largest_move_of_a_film_atom_Å": 0.07, "it_and_its_neighbours_Å": "Ta 0.00 0.00 -0.16; Al -2.49 -1.37 -0.06; Al 0.06 -2.85 -0.06; Al 1.65 0.07 -2.49; Al -0.76 1.47 -2.49; Al 2.46 1.47 -0.07; Al 0.04 2.87 -0.07; Sc 2.53 -1.41 -0.21; Sc -2.48 1.49 -0.21; Sc -0.81 -1.40 -2.59"}}, {"site_under_the_outermost_atoms_Å": 2.5, "the_guest_lies": "in the site", "formation_energy_eV": {"rev-vdW-DF2": 1.27, "RPBE": 1.18, "BEEF-vdW": 1.24, "r²SCAN+rVV10": 1.32, "range": "0.14 eV, 11% of their mean size", "signs": "agree"}, "energy_over_that_at_4.9_Å_eV": {"rev-vdW-DF2": -0.13, "RPBE": -0.12, "BEEF-vdW": -0.14, "r²SCAN+rVV10": -0.15, "range": "0.03 eV, 22% of their mean size", "signs": "agree"}, "in_rev-vdW-DF2": {"move_off_the_site_Å": 0.04, "height_over_the_clean_face's_outermost_atoms_Å": -2.47, "nearest_neighbours_Å": {"Al": [2.84, 2.84, 2.87, 2.87, 2.89, 2.89, 2.9, 2.9], "Sc": [2.89, 2.93, 2.93, 2.98]}, "bader_charge_e": -0.67, "largest_move_of_a_film_atom_Å": 0.1, "it_and_its_neighbours_Å": "Ta 0.00 0.00 -2.47; Al 0.00 -2.83 -2.52; Al -2.46 -1.42 -2.52; Al 2.48 1.44 -2.51; Al 0.01 2.87 -2.51; Sc 0.85 1.48 -0.14; Al -1.68 -0.03 -0.13; Al 0.81 -1.47 -0.13; Al 1.64 0.03 -4.86; Al -0.79 1.43 -4.86; Sc 2.55 -1.46 -2.57; Sc -2.53 1.48 -2.57; Sc -0.84 -1.45 -4.94"}}, {"site_under_the_outermost_atoms_Å": 4.9, "the_guest_lies": "in the site", "formation_energy_eV": {"rev-vdW-DF2": 1.4, "RPBE": 1.3, "BEEF-vdW": 1.38, "r²SCAN+rVV10": 1.46, "range": "0.16 eV, 12% of their mean size", "signs": "agree"}, "in_rev-vdW-DF2": {"move_off_the_site_Å": 0.03, "height_over_the_clean_face's_outermost_atoms_Å": -4.89, "nearest_neighbours_Å": {"Al": [2.82, 2.82, 2.85, 2.85, 2.86, 2.86, 2.87, 2.87], "Sc": [2.93, 2.94, 2.94, 2.96]}, "bader_charge_e": -0.68, "largest_move_of_a_film_atom_Å": 0.1, "it_and_its_neighbours_Å": "Ta 0.00 0.00 -4.89; Al 2.44 1.42 -4.92; Al 0.01 2.82 -4.92; Al -2.46 -1.44 -4.90; Al -0.01 -2.85 -4.90; Al 1.63 0.02 -7.24; Al -0.80 1.43 -7.24; Al -1.66 -0.02 -2.55; Al 0.82 -1.45 -2.55; Sc 0.84 1.45 -2.49; Sc 2.54 -1.48 -4.91; Sc -2.56 1.46 -4.91; Sc -0.85 -1.47 -7.32"}}], "run_times": ["rev-vdW-DF2 single points on a crystal at several volumes in VASP, 3 runs (1 to 4 atoms): 364 to 398 s each on 16 vCPUs (AMD EPYC).", "RPBE single points on a crystal at several volumes in VASP, 3 runs (1 to 4 atoms): 19 to 30 s each on 16 vCPUs (AMD EPYC).", "BEEF-vdW single points on a crystal at several volumes in VASP, 3 runs (1 to 4 atoms): 347 to 408 s each on 16 vCPUs (AMD EPYC).", "r²SCAN+rVV10 single points on a crystal at several volumes in VASP, 3 runs (1 to 4 atoms): 97 to 170 s each on 16 vCPUs (AMD EPYC).", "a search with the learned potential PET-MAD, 4 runs (72 atoms): 48 to 70 s each on 16 vCPUs (AMD EPYC, Intel Xeon).", "rev-vdW-DF2 relaxation of a slab in VASP, with the learned potential PET-MAD choosing the steps, 5 runs (72 atoms): 310 to 448 s each on 16 vCPUs (AMD EPYC, Intel Xeon).", "rev-vdW-DF2 single point on a slab in VASP, with Bader's charges by critic2, 4 runs (72 atoms): 445 to 727 s each on 16 vCPUs (AMD EPYC, Intel Xeon).", "RPBE, BEEF-vdW and r²SCAN+rVV10 single points on a slab in VASP, 4 runs (72 atoms): 2,321 to 5,267 s each on 16 vCPUs (AMD EPYC, Intel Xeon).", "rev-vdW-DF2 test for spin in VASP, 4 runs (72 atoms): 769 to 1,255 s each on 16 vCPUs (AMD EPYC)."]}